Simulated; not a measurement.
{"formula": "Eu2Ni2Br", "space_group": "P-6m2", "property": "Bader charges", "method": {"name": "r²SCAN, with Bader's analysis of the density", "program": "our DFT code", "known_error": "In our tests on over 100 crystals, our DFT code's and VASP's mean charges of an element differed by 0.01 e in the median, and by about 0.3 e at most, in perchlorates, where our DFT code's match a calculation with all the electrons."}, "notes": ["Sites are numbered by element in the order of the structure's list, and are given only where an element's atoms differ by 0.05 e or more.", "A Bader charge is not an oxidation state: in a salt it's usually smaller, and in an alloy it also counts how the atoms share the space.", "Our own script averages the atoms' charges, and gives any maximum of the density on a bond between two like atoms of a non-metal or metalloid to those atoms.", "Electrons between the atoms, as in an electride, count as an atom's unless the density has a maximum there.", "The remaining notes are on the crystal's structure and ground state.", "r²SCAN can make the volume of a compound of divalent Eu 5% too small.", "r²SCAN can give a metal moments that are too large, or that the real one lacks, and can choose the wrong order."], "caution": "The crystal's structure or ground state is in some doubt; see the notes after the results.", "structure": {"cell": {"a": 4.04, "c": 8.39}, "sites": [["Eu", "2g", 0, 0, 0.2267], ["Ni", "1c", "1/3", "2/3", 0], ["Ni", "1e", "2/3", "1/3", 0], ["Br", "1d", "1/3", "2/3", 0.5]], "relaxed_in": "r²SCAN", "starting_structure": "a calculated one, made by putting other elements into a structure from the Materials Project or the Crystallography Open Database and relaxing it with the learned potential PET-OMat"}, "values": {"mean_charges_e": {"Eu": 1.27, "Ni": -0.84, "Br": -0.86}, "charges_of_unlike_sites_e": {"Ni1": -0.81, "Ni2": -0.87}, "mean_basin_volumes_Å3": {"Eu": 21.8, "Ni": 19.6, "Br": 35.8}}, "ground_state": {"method": "r²SCAN", "program": "our DFT code", "energy_above_hull_meV_per_atom": 0, "magnetic_order": "ferrimagnetic", "kind_of_order_is_decided_in_this_method": null}, "notes_on_the_results": {"notes": ["The remaining notes are on the crystal's structure and ground state.", "r²SCAN puts europium's filled 4f states too high, which often closes a gap, and then makes its magnetic order unreliable. In that functional the crystal's electrons nearly fill whole bands, so the real one may well be a semiconductor.", "An antiferromagnet with a longer period may be lower."]}, "run_times": {"this_property": ["Our DFT code, r²SCAN single point with Bader charges (5 atoms, 864 k-points, spin-polarised): 1.9 min on 4 vCPUs (Intel Xeon)."]}}